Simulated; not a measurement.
{"formula": "HfSeS", "space_group": "C2/m", "property": "Bader charges", "method": {"name": "r²SCAN+rVV10, with Bader's analysis of the density", "program": "our DFT code", "known_error": "In our tests on over 100 crystals, our DFT code's and VASP's mean charges of an element differed by 0.01 e in the median, and by about 0.3 e at most, in perchlorates, where our DFT code's match a calculation with all the electrons."}, "notes": ["Sites are numbered by element in the order of the structure's list, and are given only where an element's atoms differ by 0.05 e or more.", "A Bader charge is not an oxidation state: in a salt it's usually smaller, and in an alloy it also counts how the atoms share the space.", "Our own script averages the atoms' charges, and gives any maximum of the density on a bond between two like atoms of a non-metal or metalloid to those atoms.", "The values leave out spin–orbit coupling."], "caution": "The crystal's structure or ground state is in some doubt; see the notes after the results.", "structure": {"cell": {"a": 12.631, "b": 3.69, "c": 6.39, "beta": 98.25}, "sites": [["Hf", "2a", 0, 0, 0], ["Hf", "2d", 0, 0.5, 0.5], ["Se", "4i", 0.1277, 0, 0.3701], ["S", "4i", 0.388, 0, 0.1356]], "relaxed_in": "r²SCAN+rVV10", "starting_structure": "a calculated one from the Alexandria database"}, "values": {"mean_charges_e": {"Hf": 2.17, "Se": -1.02, "S": -1.14}, "charges_of_unlike_sites_e": {"Hf1": 2.2, "Hf2": 2.13}, "mean_basin_volumes_Å3": {"Hf": 12.5, "Se": 31.8, "S": 29.4}}, "ground_state": {"method": "r²SCAN+rVV10", "program": "our DFT code", "energy_above_hull_meV_per_atom": 12, "magnetic_order": "none"}, "notes_on_the_results": {"notes": ["The remaining notes are on the crystal's structure and ground state.", "Another structure of this formula, one from the Materials Project in space group P3m1, lies 10 meV per atom below the crystal.", "At its size, the gap in r²SCAN+rVV10 is typically 20 to 40% too narrow, by our tests, and can be under half the real one."]}, "run_times": {"this_property": ["Our DFT code, r²SCAN+rVV10 single point with Bader charges (6 atoms, 270 k-points): 23 s on 4 vCPUs (AMD EPYC)."]}}